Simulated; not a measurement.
{"formula": "Ba4PdBi", "space_group": "C2/c", "property": "electric field gradients and quadrupole couplings", "method": {"name": "r²SCAN", "program": "our DFT code", "known_error": "In our tests on 74 crystals, none a known magnet or with a U, 83 quadrupole couplings lay typically 10% from the measured ones, but small ones can be far off, and in four salts with nearly degenerate d orbitals Fe's Mössbauer splittings were mostly 1.6 to 3 times too large."}, "notes": ["The gradients are for atoms at rest. Vzz is the tensor's principal value of largest size. A coupling is the size of eQVzz/h, for the isotope's tabulated quadrupole moment Q (Stone, IAEA, INDC(NDS)-0833, 2021, and for Bi arXiv:2503.19488). A site's number counts its element's sites in the structure's order. The gradients are calculated with harder PAW data than usual, which can change the gradients at elements other than Bi by about a tenth.", "Spin–orbit coupling is left out, which can move the gradients at and beside Bi. In our tests it moved some heavy elements' by next to nothing, and Bi's in Bi₂Se₃ by over half.", "The gradient at Pd is what is left of large parts that cancel. In our repeats of gradients over 0.3 × 10²¹ V/m² that passed our other checks, our DFT code's and VASP's sizes differed by over a quarter at 3 of 36 sites of Pd and 12 of 55 of Pt.", "The gradients are those of the magnetic state, whose order, uneven filling of the orbitals or slight distortion can give a site a gradient or an asymmetry that the structure's symmetry forbids. Where it makes a site's atoms differ, the largest is given. An NQR line leaves out the hyperfine field of that order, which would split it."], "caution": "Some of these results are doubtful; see the notes after them.", "structure": {"cell": {"a": 10.513, "b": 16.879, "c": 8.049, "beta": 126.96}, "sites": [["Ba", "8f", 0.1468, 0.2126, 0.1462], ["Ba", "8f", 0.2544, 0.4691, 0.2602], ["Pd", "4e", 0, 1.0774, 0.25], ["Bi", "4e", 0, 0.6258, 0.25]], "relaxed_in": "r²SCAN", "starting_structure": "a calculated one from the Alexandria database"}, "values": {"sites": {"Ba1": {"Vzz_1e21_V_per_m2": 6.5, "asymmetry": 0.79, "isotope": "137Ba", "quadrupole_coupling_size_MHz": 37.1, "highest_NQR_line_MHz": 20.4}, "Ba2": {"Vzz_1e21_V_per_m2": 6.0, "asymmetry": 0.64, "isotope": "137Ba", "quadrupole_coupling_size_MHz": 34.3, "highest_NQR_line_MHz": 18.2}, "Pd": {"Vzz_1e21_V_per_m2": 7.08, "asymmetry": 0.73, "isotope": "105Pd", "quadrupole_coupling_size_MHz": 113, "highest_NQR_line_MHz": 31.2}, "Bi": {"Vzz_1e21_V_per_m2": -6.65, "asymmetry": 0.78, "Vzz_axis": "at 28° to its shortest bond (to Ba)", "isotope": "209Bi", "quadrupole_coupling_size_MHz": 67.8, "highest_NQR_line_MHz": 10.7}}}, "ground_state": {"method": "r²SCAN", "program": "our DFT code", "energy_above_hull_meV_per_atom": 81, "magnetic_order": "ferromagnetic", "kind_of_order_is_decided_in_this_method": false}, "notes_on_the_results": {"notes": ["By Löwdin's projections, Bi's p orbital along the axis of Vzz holds 1.32 electrons, and the two across it 1.33 each on average. These counts move charge from anions to cations, so they compare only between sites with like neighbours, and to about 0.03 electron. In our tests an imbalance of under 0.2 electron followed the gradient poorly.", "At Ba1, Ba2 and Pd, a coarser mesh of k-points may change the gradient by up to a quarter, or by 0.04 × 10²¹ V/m² where it is small.", "The remaining notes are on the crystal's structure and ground state.", "The crystal's relaxation moved far from the starting structure.", "The magnetic order is undecided, since no order with opposed spins was tried. DFT often gives a metal weak moments that the real one lacks, so this one's may not be real."]}, "run_times": {"this_property": ["Our DFT code, r²SCAN single point with electric field gradients, 2 runs (12 atoms, spin-polarised, 800 eV cutoff): 18 min (175 k-points) and 29 min (320 k-points) on 32 vCPUs (Intel Xeon).", "Our DFT code, r²SCAN single point (12 atoms, 175 k-points, spin-polarised): 15 min on 16 vCPUs (Intel Xeon).", "Together these used 29 vCPU-hours."]}}